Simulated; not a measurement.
{"formula": "NaPrS2", "space_group": "R-3m", "property": "orbital make-up of the electronic states", "method": {"name": "r²SCAN, with Löwdin's projections of the states", "program": "our DFT code", "known_error": "In our tests on 61 crystals, our DFT code and VASP agreed within 0.05 eV on a centre and 1 point on a share nine times in ten, but another choice of orbitals often changes a share by 10 to 60% of itself, and typically moves a centre by 0.1 eV, or by 0.3 for an early metal's d and 0.7 for a metal's p."}, "notes": ["Our DFT code projects the states on free atoms' orbitals, made orthogonal by Löwdin's method, and our own script averages over energy, so counts and shares are approximate.", "A shell's centre is the mean energy of the middle 80% of its filled states, over all its element's atoms, and its marks are the means around their 10% and 90% points. Its count includes its share of the bonds, so a formally empty shell has one too.", "Energies are from the valence-band top, and states are counted down to −17 eV. A shell may have gaps between its marks, so its centre is a mean and needn't be a level. Weight in a distant band can pull a mark far out, and the centre too.", "The shares of the highest filled and the lowest empty state are means over any states that are degenerate with them. Those within 0.3 eV can differ, since a flatter band nearby can outweigh that state.", "The rest of the states lies in shells that aren't named, such as most elements' outer s, or in no orbital, as between the atoms. Most metals' empty p shells aren't projected on, so their neighbours' counts and shares take in part of that weight.", "The d shell of Pr is wide enough to take in part of the neighbours' states, so its weight in the filled states can be too high.", "The remaining notes are on the crystal's structure and ground state.", "Pr is calculated as trivalent, with its 4f electrons held in the core, so their moment and levels are left out. Its PAW file is pslibrary's, regenerated with an added f projector that was set by agreement with VASP.", "The gap in r²SCAN is usually too narrow, but the 4f levels that are left out, above all Pr's and Tb's, can really lie inside a wide gap, and make the real one narrower still."], "caution": "The crystal's structure or ground state is in some doubt; see the notes after the results.", "values": {"filled_shells": {"Pr 5d": {"electrons_per_atom": 1.8, "centre_eV": null, "lower_mark_eV": null, "upper_mark_eV": -0.9}, "S 3p": {"electrons_per_atom": 4.9, "centre_eV": -1.28, "lower_mark_eV": -2.3, "upper_mark_eV": -0.4}}, "shares_within_0.3_eV_of_the_valence_band_top_percent": {"S 3p": 96, "Pr 5d": 2, "the rest": 2}, "shares_within_0.3_eV_of_the_conduction_band_bottom_percent": {"Pr 5d": 80, "S 3p": 11, "the rest": 9}, "shares_of_the_highest_filled_state_percent": {"S 3p": 98, "the rest": 2}, "shares_of_the_lowest_empty_state_percent": {"Pr 5d": 82, "S 3p": 9, "the rest": 9}}, "structure": {"cell": {"a": 4.159, "c": 19.965}, "sites": [["Na", "3a", 0, 0, 0], ["Pr", "3b", 0, 0, 0.5], ["S", "6c", 0, 0, 0.2457]], "relaxed_in": "r²SCAN", "starting_structure": "a calculated one from the Materials Project"}, "ground_state": {"method": "r²SCAN", "program": "our DFT code", "energy_above_hull_meV_per_atom": 0, "magnetic_order_without_4f_moments": "none"}, "notes_on_the_results": {"notes": ["Part of Pr 5d lies far down, among the s bands, which pull its lower mark down to −10.1 eV, and can pull its centre too, which comes out at −2.47 eV, so neither is given as a value.", "The remaining notes are on the crystal's structure and ground state.", "Only estimates put some other structures of this formula higher, so one may still be lower. They rest on stored DFT results in our DFT code's r²SCAN+rVV10, shifted by a fit to the scale of our DFT code's r²SCAN. Only the shift depends on structures that a learned potential relaxed."]}, "run_times": {"this_property": ["Our DFT code, r²SCAN single point with density of states (4 atoms, 7×7×7 k-mesh, 16×16×16 k-mesh for the density of states): 27 s on 4 vCPUs (Intel Xeon)."]}}